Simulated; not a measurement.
{"formula": "Zr2CoIrAs2", "space_group": "Pm", "property": "electric field gradients and quadrupole couplings", "method": {"name": "r²SCAN", "program": "dft", "known_error": "These runs use's own PAW data, which differ from the ground state's."}, "notes": ["The gradients are for atoms at rest. Vzz is the tensor's principal value of largest size. A coupling is the size of eQVzz/h, for the isotope's tabulated quadrupole moment Q (Stone, IAEA, INDC(NDS)-0833, 2021). A site's number counts its element's sites in the structure's order.", "Spin–orbit coupling is left out, which can move the gradients at and beside Ir. In our tests it moved some heavy elements' by next to nothing, and Bi's in Bi₂Se₃ by over half.", "The remaining notes are on the crystal's structure and ground state.", "r²SCAN puts the magnetic metals Cr, Fe and Co too low in energy beside many of their compounds, so one that has been made can seem unstable, most of all where that element is among its competing phases.", "The gap in r²SCAN is typically 20 to 30% too narrow, by our tests."], "caution": "Some of these results are doubtful; see the notes after them.", "values": {"sites": {"Zr1": {"Vzz_1e21_V_per_m2": 0.55, "asymmetry": 0.53, "isotope": "91Zr", "quadrupole_coupling_size_MHz": 2.33, "highest_NQR_line_MHz": 0.667}, "Zr2": {"Vzz_1e21_V_per_m2": 2.07, "asymmetry": 0.22, "isotope": "91Zr", "quadrupole_coupling_size_MHz": 8.81, "highest_NQR_line_MHz": 2.62}, "Zr3": {"Vzz_1e21_V_per_m2": 1.48, "asymmetry": 0.3, "isotope": "91Zr", "quadrupole_coupling_size_MHz": 6.31, "highest_NQR_line_MHz": 1.86}, "Zr4": {"Vzz_1e21_V_per_m2": 1.17, "asymmetry": 0.06, "isotope": "91Zr", "quadrupole_coupling_size_MHz": 4.97, "highest_NQR_line_MHz": 1.49}, "Zr5": {"Vzz_1e21_V_per_m2": 1.96, "asymmetry": 0.49, "isotope": "91Zr", "quadrupole_coupling_size_MHz": 8.36, "highest_NQR_line_MHz": 2.4}, "Zr6": {"Vzz_1e21_V_per_m2": 1.16, "asymmetry": 0.23, "isotope": "91Zr", "quadrupole_coupling_size_MHz": 4.95, "highest_NQR_line_MHz": 1.47}, "Zr7": {"Vzz_1e21_V_per_m2": -1.1, "asymmetry": 0.37, "isotope": "91Zr", "quadrupole_coupling_size_MHz": 4.69, "highest_NQR_line_MHz": 1.37}, "Zr8": {"Vzz_1e21_V_per_m2": 1.64, "asymmetry": 0.58, "isotope": "91Zr", "quadrupole_coupling_size_MHz": 6.97, "highest_NQR_line_MHz": 1.98}, "Co1": {"Vzz_1e21_V_per_m2": -0.39, "asymmetry": 0.02, "isotope": "59Co", "quadrupole_coupling_size_MHz": 3.96, "highest_NQR_line_MHz": 0.848}, "Co2": {"Vzz_1e21_V_per_m2": -1.71, "asymmetry": 0.23, "isotope": "59Co", "quadrupole_coupling_size_MHz": 17.4, "highest_NQR_line_MHz": 3.71}, "Co3": {"Vzz_1e21_V_per_m2": -0.35, "asymmetry": 0.57, "isotope": "59Co", "quadrupole_coupling_size_MHz": 3.58, "highest_NQR_line_MHz": 0.741}, "Co4": {"Vzz_1e21_V_per_m2": -1.51, "asymmetry": 0.09, "isotope": "59Co", "quadrupole_coupling_size_MHz": 15.4, "highest_NQR_line_MHz": 3.29}, "Ir1": {"Vzz_1e21_V_per_m2": 5.75, "asymmetry": 0.48, "Vzz_axis": "along its bonds to As and Zr", "isotope": "191Ir", "quadrupole_coupling_size_MHz": 113, "highest_NQR_line_MHz": 58.8}, "Ir2": {"Vzz_1e21_V_per_m2": -1.26, "asymmetry": 0.11, "Vzz_axis": "at 25° to its shortest bond (to As)", "isotope": "191Ir", "quadrupole_coupling_size_MHz": 24.8, "highest_NQR_line_MHz": 12.4}, "Ir3": {"Vzz_1e21_V_per_m2": -1.07, "asymmetry": 0.71, "Vzz_axis": "at 55° to its shortest bond (to As)", "isotope": "191Ir", "quadrupole_coupling_size_MHz": 21.1, "highest_NQR_line_MHz": 11.4}, "Ir4": {"Vzz_1e21_V_per_m2": 6.21, "asymmetry": 0.33, "Vzz_axis": "along its bonds to As and Zr", "isotope": "191Ir", "quadrupole_coupling_size_MHz": 122, "highest_NQR_line_MHz": 62.3}, "As1": {"Vzz_1e21_V_per_m2": 0.65, "asymmetry": 0.43, "isotope": "75As", "quadrupole_coupling_size_MHz": 4.9, "highest_NQR_line_MHz": 2.52}, "As2": {"Vzz_1e21_V_per_m2": 1.43, "asymmetry": 0.99, "isotope": "75As", "quadrupole_coupling_size_MHz": 10.8, "highest_NQR_line_MHz": 6.2}, "As3": {"Vzz_1e21_V_per_m2": -2.67, "asymmetry": 0.2, "isotope": "75As", "quadrupole_coupling_size_MHz": 20.1, "highest_NQR_line_MHz": 10.1}, "As4": {"Vzz_1e21_V_per_m2": -1.0, "asymmetry": 0.9, "isotope": "75As", "quadrupole_coupling_size_MHz": 7.53, "highest_NQR_line_MHz": 4.24}, "As5": {"Vzz_1e21_V_per_m2": -2.63, "asymmetry": 0.33, "isotope": "75As", "quadrupole_coupling_size_MHz": 19.7, "highest_NQR_line_MHz": 10.0}, "As6": {"Vzz_1e21_V_per_m2": 0.92, "asymmetry": 0.73, "isotope": "75As", "quadrupole_coupling_size_MHz": 6.91, "highest_NQR_line_MHz": 3.75}, "As7": {"Vzz_1e21_V_per_m2": 1.39, "asymmetry": 0.18, "isotope": "75As", "quadrupole_coupling_size_MHz": 10.5, "highest_NQR_line_MHz": 5.26}, "As8": {"Vzz_1e21_V_per_m2": 2.24, "asymmetry": 0.36, "isotope": "75As", "quadrupole_coupling_size_MHz": 16.8, "highest_NQR_line_MHz": 8.59}}}, "structure": {"cell": {"a": 7.327, "b": 4.216, "c": 13.997, "beta": 99.78}, "sites": [["Zr", "1a", 0, 0, 0], ["Zr", "1a", 0.2387, 0, 0.7501], ["Zr", "1a", 0.488, 0, 0.5035], ["Zr", "1a", 0.7461, 0, 0.2418], ["Zr", "1b", 0.0097, 0.5, 0.5059], ["Zr", "1b", 0.2449, 0.5, 0.2415], ["Zr", "1b", 0.5029, 0.5, 0.0057], ["Zr", "1b", 0.7641, 0.5, 0.7584], ["Co", "1a", 0.1851, 0, 0.5663], ["Co", "1a", 0.6884, 0, 0.0604], ["Co", "1a", 0.9402, 0, 0.8173], ["Co", "1b", 0.1855, 0.5, 0.0595], ["Ir", "1a", 0.4343, 0, 0.3108], ["Ir", "1b", 0.4382, 0.5, 0.8157], ["Ir", "1b", 0.6881, 0.5, 0.5671], ["Ir", "1b", 0.9361, 0.5, 0.3122], ["As", "1a", 0.1237, 0, 0.3805], ["As", "1a", 0.3707, 0, 0.1182], ["As", "1a", 0.6345, 0, 0.8802], ["As", "1a", 0.882, 0, 0.631], ["As", "1b", 0.1217, 0.5, 0.8798], ["As", "1b", 0.3674, 0.5, 0.6269], ["As", "1b", 0.6239, 0.5, 0.3766], ["As", "1b", 0.8737, 0.5, 0.1184]], "relaxed_in": "r²SCAN", "starting_structure": "a calculated one from the Open Quantum Materials Database"}, "ground_state": {"method": "r²SCAN", "program": "dft", "energy_above_hull_meV_per_atom": 25, "magnetic_order": "none"}, "notes_on_the_results": {"notes": ["By Löwdin's projections in the DFT code, Ir1's d orbitals hold 8.09 electrons, and dxy + dx²−y² − (dxz + dyz)/2 − dz² is +0.02, with z along the axis of Vzz; Ir2's d orbitals hold 8.09 electrons, and dxy + dx²−y² − (dxz + dyz)/2 − dz² is +0.02, with z along the axis of Vzz; Ir4's d orbitals hold 8.09 electrons, and dxy + dx²−y² − (dxz + dyz)/2 − dz² is +0.02, with z along the axis of Vzz. These counts move charge from anions to cations, so they compare only between sites with like neighbours, and to about 0.03 electron. A positive imbalance makes Vzz more positive, but uneven p orbitals, which aren't counted, often outweigh it.", "The gradient at Ir1, Ir2, Ir3 and Ir4 is less sure than the known error says.", "Where the asymmetry is near 1, Vzz's sign and axis say little."]}, "run_times": {"this_property": ["r²SCAN single point with electric field gradients (24 atoms, 100 k-points): 91 s on 4 vCPUs (Intel Xeon).", "r²SCAN single point (24 atoms, 100 k-points): 54 s on 16 vCPUs (AMD EPYC).", "Together these used 20 vCPU-minutes."]}}